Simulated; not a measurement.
{"formula": "HfZrNi", "space_group": "Fmmm", "property": "relaxed structure and formation energy", "method": {"name": "r²SCAN", "program": "dft", "known_error": "On alloys and other crystals with few anions or none in our tests, it missed measured formation enthalpies by 0.05 eV per atom and volumes by 1.5% on average. Its competing phases and elements may have used any of our builds. Put on one zero, their energies agreed within 0.13 meV per atom in nine of ten, but about one magnetic run in fifty ended in another state."}, "notes": ["A learned potential took the relaxation's first steps, and DFT finished it. No distortion of lower symmetry was looked for, except any that an order of spins or orbitals brings, so the crystal may be unstable against one.", "The values with spin–orbit coupling rest on a further run, with no atom moved. All the others leave it out.", "The hull is built from a list of measured and predicted phases of these elements, in the same method. Most of those were relaxed by a learned potential and then loosely by DFT, which in a few left the potential's cell as it was.", "In our tests the cohesive energies of 22 transition metals missed by 0.4 eV per atom on average, and a compound carries its elements' errors in proportion.", "The states at the Fermi level are averaged over about 0.1 eV.", "The formation energy is relative to hcp Hf, ω-Zr (lower in r²SCAN than its usual form) and ferromagnetic fcc Ni.", "Our list of phases has no other structure of this formula, so none was compared."], "structure": {"cell": {"a": 5.21, "b": 8.805, "c": 9.419}, "sites": [["Hf", "8i", 0, 0, 0.1612], ["Zr", "8h", 0, 0.3338, 0], ["Ni", "8f", 0.25, 0.25, 0.25]], "relaxed_in": "r²SCAN", "before_relaxation": {"source": "a calculated one from the Alexandria database", "space_group": "Fmmm", "cell": {"a": 5.221, "b": 8.858, "c": 9.47}, "sites": [["Hf", "8i", 0, 0, 0.1607], ["Zr", "8h", 0, 0.3353, 0], ["Ni", "8f", 0.25, 0.25, 0.25]]}}, "values": {"formation_energy_eV_per_atom": -0.315, "energy_above_hull_meV_per_atom": 19, "cohesive_energy_eV_per_atom": 5.88, "band_gap_eV": 0.0, "states_at_fermi_level_per_eV_per_atom": 0.76, "unenhanced_sommerfeld_coefficient_mJ_per_K2_per_mol_of_atoms": 1.8, "density_g_per_cm3": 10.1, "volume_Å3_per_atom": 18.01, "magnetic_order": "none", "formation_energy_with_spin_orbit_eV_per_atom": -0.321, "band_gap_with_spin_orbit_eV": 0.0, "states_at_fermi_level_with_spin_orbit_per_eV_per_atom": 0.74, "dimensions_of_bonding": 3, "is_polar": false, "nearest_neighbours_Å": {"Ni–Ni": 2.61, "Hf–Ni": 2.69, "Zr–Ni": 2.79}, "neighbours": {"Hf": "4 Ni at 2.69 Å, 3 Hf (1 at 3.04 and 2 at 3.10 Å) and 8 Zr (2 at 3.31, 4 at 3.35 and 2 at 3.51 Å)", "Zr": "4 Ni at 2.79 Å, 3 Zr (1 at 2.93 and 2 at 2.99 Å) and 8 Hf (2 at 3.31, 4 at 3.35 and 2 at 3.51 Å)", "Ni": "2 Ni at 2.61 Å, 4 Hf at 2.69 Å and 4 Zr at 2.79 Å"}, "lowest_mixture_of_other_formulas": [{"formula": "HfNi", "space_group": "Cmcm", "share_of_atoms": 0.5, "formation_energy_eV_per_atom": -0.5, "structure_is_from": "the Materials Project"}, {"formula": "HfZr2", "space_group": "P6/mmm", "share_of_atoms": 0.25, "formation_energy_eV_per_atom": -0.03, "structure_is_from": "OQMD"}, {"formula": "Zr2Ni", "space_group": "I4/mcm", "share_of_atoms": 0.25, "formation_energy_eV_per_atom": -0.305, "structure_is_from": "the Materials Project"}], "energy_above_that_mixture_meV_per_atom": 19}, "notes_on_the_results": {"notes": ["The relaxed crystal is itself among the listed phases, one from Alexandria.", "No lower state came from starting with parallel or opposed spins. The first, coarse run had moments, which died in the relaxation."]}, "run_times": {"relaxation_and_ground_state": ["The learned potential PET-OMat, first guess at the structure, which DFT may not use (6 atoms): 9 s on 4 vCPUs (AMD EPYC).", "r²SCAN single point, 16 runs: from 10 s (6 atoms, 7×7×7 k-mesh, light settings) to 40 s (12 atoms, 180 k-points, spin-polarised, light settings) on 4 vCPUs (AMD EPYC), summing to 6.2 min.", "r²SCAN single point (6 atoms, 7×7×7 k-mesh, spin-polarised, light settings): 17 s on 16 vCPUs (AMD EPYC).", "r²SCAN relaxation, 2 runs (6 atoms, 360 k-points, spin-polarised): 25 s (9 steps) and 26 s (10 steps) on 16 vCPUs (AMD EPYC).", "r²SCAN single point with band energies (6 atoms, 432 k-points, bands at 313 k-points): 10 s on 16 vCPUs (AMD EPYC).", "r²SCAN single point with density of states (6 atoms, 180 k-points, 1,440-point k-mesh for the density of states): 23 s on 4 vCPUs (AMD EPYC).", "r²SCAN+SOC single point with density of states (6 atoms, 180 k-points, 1,440-point k-mesh for the density of states): 21 s on 16 vCPUs (AMD EPYC).", "Together these used 53 vCPU-minutes."]}}